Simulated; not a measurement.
{"formula": "SrMg2CrH8", "space_group": "P-3m1", "property": "magnetocrystalline anisotropy and orbital moments", "method": {"name": "r²SCAN with spin–orbit coupling, in the projected form, by second variation, summed by tetrahedra", "program": "dft", "known_error": "On 20 ferromagnetic metals in our tests, given their measured structures and orders, it had the measured easy direction for 16 and the anisotropy constant within a factor of two for 10, but another order can reverse its sign. r²SCAN has no unique form for spins that can tilt. On 60 random magnets with small cells, in the DFT code but with smearing, older PAW data and coarser k-meshes, the spin–orbit part in its multicollinear form, which we trust less, differed from the projected form's by a median of 21%, and had the other sign for 6. In the projected form, second variation came within 10% of self-consistent runs for 56 of the 58 of those that had both."}, "notes": ["The anisotropy is for 0 K, and includes the dipolar energy. We haven't tested the orbital moments against measurements.", "The remaining notes are on the crystal's structure and ground state.", "r²SCAN can give a metal moments that are too large, or that the real one lacks, and can choose the wrong order.", "r²SCAN puts the magnetic metals Cr, Fe and Co too low in energy beside many of their compounds, so this crystal's energy above the hull may be too high."], "caution": "The crystal's structure or ground state is in some doubt; see the notes after the results.", "structure": {"cell": {"a": 4.626, "c": 6.593}, "sites": [["Sr", "1a", 0, 0, 0], ["Mg", "2d", "1/3", "2/3", 0.3716], ["Cr", "1b", 0, 0, 0.5], ["H", "2d", "1/3", "2/3", 0.0836], ["H", "6i", 0.169, 0.831, 0.6488]], "relaxed_in": "r²SCAN", "starting_structure": "a calculated one, made by putting other elements into a structure from the Materials Project or the Crystallography Open Database and relaxing it with the learned potential PET-OMat"}, "values": {"anisotropy_constant_MJ_per_m3": 0.056, "anisotropy_energy_meV_per_magnetic_atom": 0.043, "easy_axis": "c", "direction_is_clear_of_the_k_point_error": true, "spin_magnetisation_T": 0.19, "orbital_moments_μB": {"spins along c": {"Cr": 0.013}, "spins along a": {"Cr": -0.003}}}, "ground_state": {"method": "r²SCAN", "program": "dft", "energy_above_hull_meV_per_atom": 37, "magnetic_order": "ferromagnetic", "kind_of_order_is_decided_in_this_method": false}, "notes_on_the_results": {"notes": ["Spin–orbit coupling is added to the collinear state by second variation. In r²SCAN the spin moments within atomic spheres are Cr 1.38 μB.", "The easy axis is c. Spins at right angles to it, along a, cost 0.043 meV per magnetic atom more, so K = 0.056 MJ/m³, to within about 0.006 from the k-points and how they are summed.", "In meV per magnetic atom, the energy along a less that along c is made of +0.046 from spin–orbit coupling in second variation with smearing, +0.000 from removing the smearing and −0.004 from the dipolar fields between the atoms (without a sample's shape). Half the change in each element's spin–orbit energy is Sr −0.007, Mg −0.002, Cr +0.057, H +0.000. That splits what two elements cause together equally between them, and would add up to the first part if second order were exact.", "Orbital moments are means over a site's atoms, projected on orthogonalised (Löwdin) atomic orbitals, in second variation, and positive where parallel to the atom's spin.", "The anisotropy field 2|K|/M would be 0.73 T and the hardness 1.39, but no field, magnetic hardness or energy product is given as a value where μ₀M is under 0.2 T.", "The dipolar part is summed over the spin density of the run without spin–orbit coupling. It leaves out each atom's field on itself, taking an atom to be all the points that lie nearest to it. With touching spheres as the atoms, it would be −0.003 meV per magnetic atom, in place of −0.004.", "In its projected form, r²SCAN sees the spin density only along the direction that is being tested, so a tilt of the spins away from that direction has no exchange field.", "The finest k-mesh has 3,072 points. The directions' energies are summed on it by tetrahedra, which have no smearing but converge more slowly with the k-mesh. The density, the spin and orbital moments and the elements' shares have a Gaussian smearing of 0.1 eV. The PAW data and the cutoff, of 561 eV, are the defaults of the DFT code.", "The remaining notes are on the crystal's structure and ground state.", "The magnetic order is undecided, since the lowest states are too close to rank with confidence.", "The ground state's Fermi level lies about 0.7 eV above a gap of about 1.1 eV, with 1 electron between them for every 12 atoms."]}, "run_times": {"this_property": ["r²SCAN single point (12 atoms, 384 k-points, spin-polarised): 11 s on 4 vCPUs (Intel Xeon).", "NumPy and SciPy, dipolar sum over the spin density: 6 s on 4 vCPUs (Intel Xeon).", "r²SCAN single point with force-theorem magnetic anisotropy, continued from the converged state (12 atoms, 384 k-points, 3,072-point k-mesh for the non-self-consistent bands, spin-polarised): 1.7 min on 4 vCPUs (Intel Xeon).", "Together these used 8.0 vCPU-minutes."]}}